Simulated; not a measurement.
{"formula": "SrAg2TeO6", "space_group": "P2_1/c", "property": "a calculation that gave no result", "of": {"calculation": "a fit to the energies of spin orders", "settings": {"transition": "Néel"}}, "method": {"name": "a fit to the energies of spin orders, for the crystal as relaxed in r²SCAN", "program": "The DFT code for the ground state"}, "notes": ["The remaining notes are on the crystal's structure and ground state.", "r²SCAN can choose the wrong magnetic order, or give one to a crystal that really has none."], "caution": "The crystal's structure or ground state is in some doubt; see the notes after the results.", "structure": {"cell": {"a": 5.429, "b": 6.001, "c": 9.738, "beta": 120.94}, "sites": [["Ag", "4e", 0.225, 0.0715, 0.7134], ["Sr", "2a", 0, 0, 0], ["Te", "2d", 0.5, 0, 0.5], ["O", "4e", 0.1512, 0.1036, 0.2977], ["O", "4e", 0.2702, 0.6681, 0.0561], ["O", "4e", 0.452, 0.2488, 0.6091]], "relaxed_in": "r²SCAN", "starting_structure": "a calculated one from the Alexandria database"}, "ground_state": {"method": "r²SCAN", "program": "dft", "energy_above_hull_meV_per_atom": 76, "magnetic_order": "antiferromagnetic"}, "notes_on_the_results": {"notes": ["The calculation in r²SCAN gave no ordering temperature. The couplings were to be fitted to the energies of collinear orders. 14 runs were made, in cells of up to 40 atoms, of which 10 are left out, for moments that changed their sizes or directions. The k-meshes have 36 to 72 points. That leaves too few to fix the couplings, so there are no values. Spins that turn over or change size with their order don't follow a Heisenberg model.", "The remaining notes are on the crystal's structure and ground state.", "In r²SCAN, a gap as narrow as this crystal's is often half the real one, or less."]}, "run_times": {"this_calculation": ["r²SCAN single point, 24 runs (spin-polarised): from 12 s (20 atoms, 72 k-points) to 38 s (40 atoms, 36 k-points) on 16 vCPUs, summing to 9.0 min."]}}